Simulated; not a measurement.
{"formula": "NbCoAl5", "space_group": "P4/mmm", "property": "plasma frequency and Fermi velocity", "method": {"name": "r²SCAN", "program": "The DFT code and BoltzTraP2 26.3.1", "known_error": "In our tests on 28 metals, its plasma frequencies missed the measured ones by 13% in the median and were mostly too high, most of all in the magnets Fe and FeSn, at 1.7 and 2.6 times the measured."}, "notes": ["BoltzTraP2 interpolated the bands from 1152 irreducible k-points. The sums over the Fermi surface are at 300 K, without spin–orbit coupling. The plasma frequency is Drude's, unscreened. All electrons are taken to have one mean free path λ, which isn't calculated. Correlations that make electrons heavier are left out.", "The remaining notes are on the crystal's structure and ground state.", "r²SCAN puts the magnetic metals Cr, Fe and Co too low in energy beside many of their compounds, so one that has been made can seem unstable, most of all where that element is among its competing phases."], "values": {"plasma_frequency_eV": 4.9, "rms_fermi_velocity_1e5_m_per_s": 5.78, "resistivity_times_mean_free_path_1e-16_ohm_m2": 12.7, "lowest_plasma_frequency_eV": 3.81, "highest_plasma_frequency_eV": 5.36, "resistivity_times_mean_free_path_along_best_axis_1e-16_ohm_m2": 10.5, "resistivity_times_mean_free_path_along_worst_axis_1e-16_ohm_m2": 21.6}, "structure": {"cell": {"a": 4.037, "c": 6.52}, "sites": [["Nb", "1a", 0, 0, 0], ["Co", "1b", 0, 0, 0.5], ["Al", "1c", 0.5, 0.5, 0], ["Al", "4i", 0, 0.5, 0.3013]], "relaxed_in": "r²SCAN", "starting_structure": "a calculated one from the Alexandria database"}, "ground_state": {"method": "r²SCAN", "program": "dft", "energy_above_hull_meV_per_atom": 93, "magnetic_order": "none"}, "notes_on_the_results": {"notes": ["The plasma frequency is 5.36 eV in the ab plane and 3.81 along c, with a root mean square of 4.90. On their own k-mesh, these sums have 0.42 states per eV and atom at the Fermi level.", "The resistivity times λ is 10.5 × 10⁻¹⁶ Ω m² in the ab plane and 21.6 along c, with a harmonic mean of 12.7."]}, "run_times": {"this_property": ["r²SCAN single point with band energies, 2 runs (7 atoms, 392 k-points): 9 s (bands at 75 k-points) and 11 s (bands at 180 k-points) on 4 vCPUs (Intel Xeon).", "r²SCAN single point with band energies, 5 runs (7 atoms, 392 k-points): from 4 s (bands at 320 k-points) to 7 s (bands at 1,152 k-points) on 16 vCPUs, summing to 26 s.", "BoltzTraP2, band interpolation and Boltzmann transport, 4 runs (7 atoms, 4 bands): from 7 s (450 irreducible k-points) to 19 s (1,152 irreducible k-points) on 4 vCPUs (AMD EPYC), summing to 44 s.", "Together these used 11 vCPU-minutes."]}}